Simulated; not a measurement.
{"formula": "Sr6ScRu2O12", "space_group": "C2/m", "property": "surface energy and work function", "of": {"face": "(1 1 0)", "terminations": ["half a plane of O, with Sr at 0.29 Å, O at 0.60 Å and ScO at 0.91 Å beneath it as cut", "half a plane of O, with Sr at 0.21 Å beneath it as cut"]}, "method": {"name": "r²SCAN on a slab", "program": "dft", "known_error": "In our r²SCAN tests on four faces of Fe and Ni, work functions were 0.25 to 1.0 eV too low, and Fe's mean surface energy matched measurement; other magnets' are untested."}, "notes": ["The slab was started in the crystal's magnetic order, and no other was tried at the face.", "The surface stress is rough: in our test on one face of a metal, it went from 0.8 to 1.9 N/m with the mesh and the thickness.", "The moments are sizes, for each element's outermost atoms, however deep those lie. Each is within a sphere whose radius is about 0.4 of its atom's shortest bond, so a change in that bond at the face changes the value by that alone.", "The cut leaves half of one plane on each side, and a face that ends in a whole plane can have very different values.", "The cut breaks 24.9 Sr–O (2.67 to 2.81 Å), 2.7 Ru–O (1.92 to 1.97 Å) and 2.7 Sc–O (2.04 Å) bonds per nm², for the two new faces together.", "The slab's two sides differ, so its energy and stress are their means, and any pair of numbers is in the order of the terminations.", "The slab is bare and stoichiometric. A learned potential (PET-OMat) chose its cut and starting positions, from which r²SCAN relaxed it, with its middle held. A reconstruction may have been missed, and no other thickness was tried.", "The remaining notes are on the crystal's structure and ground state.", "Without a U, r²SCAN can turn an insulating oxide or halide with moments into a metal.", "r²SCAN can give a metal moments that are too large, or that the real one lacks, and can choose the wrong order."], "caution": "The crystal's structure or ground state is in some doubt; see the notes after the results.", "structure": {"cell": {"a": 16.791, "b": 5.599, "c": 6.883, "beta": 113.98}, "sites": [["Sr", "4i", 0.118, 0, 0.7122], ["Sr", "4i", 0.2124, 0, 0.2888], ["Sr", "4i", 0.4508, 0, 0.7108], ["Sc", "2a", 0, 0, 0], ["Ru", "4i", 0.3328, 0, 0.0015], ["O", "4e", 0.25, 0.25, 0], ["O", "4i", 0.0587, 0, 0.3334], ["O", "4i", 0.2805, 0, 0.6835], ["O", "4i", 0.3839, 0, 0.3171], ["O", "8j", 0.0855, 0.2583, -0.0025]], "relaxed_in": "r²SCAN", "starting_structure": "a guess, made by putting other elements into another crystal's structure, and relaxing or resizing it with learned potentials", "slab": {"atoms": 84, "thickness_A": 10.5, "surface_cell": {"a": 8.85, "b": 13.19, "gamma": 105.6}}}, "values": {"mean_surface_energy_J_per_m2": 1.2, "work_function_eV": [3.24, 3.0], "mean_tensile_surface_stress_averaged_over_directions_N_per_m": 0.7, "outer_atoms_move_out_from_slab_middle_A": [{"O": -0.18}, {"O": -0.01}], "moment_within_spheres_of_topmost_atoms_μB": [{"Ru": 1.4}, {"Ru": 1.08}], "their_moment_within_spheres_in_the_crystal_μB": [{"Ru": 1.31}, {"Ru": 1.31}]}, "ground_state": {"method": "r²SCAN", "program": "dft", "energy_above_hull_meV_per_atom": 0, "magnetic_order": "ferromagnetic", "kind_of_order_is_decided_in_this_method": false}, "notes_on_the_results": {"notes": ["Another cut of this face gives 1.16 J/m², as the mean of its two sides.", "The remaining notes are on the crystal's structure and ground state.", "The magnetic order is undecided, since the lowest states are too close to rank with confidence.", "The ground state leaves out spin–orbit coupling, which is strong on Ru, and can change or remove the moments, and with them the order and any gap."]}, "run_times": {"this_property": ["The learned potential PET-OMat, first guess at the structure, which DFT may not use (21 atoms): 10 s on 4 vCPUs (AMD EPYC).", "The learned potential PET-OMat, screening and relaxations of candidate slabs, 4 runs: from 90 s (at most 168 atoms, 1 face) to 9.0 min (at most 96 atoms, 16 faces) on 16 vCPUs, summing to 16 min.", "r²SCAN relaxation in a fixed cell, 4 runs (spin-polarised, cell with vacuum): from 1.7 min (42 atoms, 49 k-points, 5 steps) to 8.8 min (84 atoms, 15 k-points, 8 steps) on 16 vCPUs (AMD EPYC), summing to 18 min.", "r²SCAN single point, 8 runs (spin-polarised): from 89 s (21 atoms, 1,100 k-points) to 16 min (84 atoms, 35 k-points, cell with vacuum) on 16 vCPUs (AMD EPYC), summing to 35 min.", "r²SCAN single point with band energies (42 atoms, 56 k-points, bands at 20 k-points, spin-polarised, cell with vacuum): 6.1 min on 16 vCPUs (AMD EPYC).", "Together these used 20 vCPU-hours.", "These runs were for 4 cuts of its faces together."]}}